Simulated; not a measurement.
{"property": "capture of carriers at a defect's level", "host": "4H-SiC", "formula": "SiC", "space_group": "P6_3mc", "defect": "P on a site of Si next to a vacancy of Si", "symbol": "P_Si–v_Si", "level": "(0/-1)", "lies_on": "the hexagonal site of Si and the quasi-cubic site of Si", "method": "Every value is calculated by DFT, and not measured, in our plane-wave PAW DFT code. Each is under its method's name: the screened hybrid HSE06; DD-r²SCAN, which is r²SCAN with a share of 1/ε∞ = 0.151 of unscreened exact exchange; the middle-range hybrid HISS; or plain r²SCAN, whose gap is too narrow. The cell has 160 sites, on r²SCAN's lattice, with a shifted 2×2×2 k-mesh and smooth cutoffs centred on 390 eV (HSE06, DD-r²SCAN, HISS and r²SCAN). Each charge's start came from a search of many sites, shapes and spins in r²SCAN and HSE06, on an earlier build. HSE06 relaxed those starts. To find two states that a downhill path joins, one charge's structure is then given the other charge and relaxed. Each method relaxed both states at those spins, and followed each along the line through the minima, with closed shells kept unpolarised. Lower electronic states were searched for at both minima's structures, and not at the other points. The points take a looser SCF tolerance than the default, which moved a test's energy by under 0.2 meV. Where the carrier leaves its orbital on the defect, the difference of the two curves is extended as a straight line. Levels have Kumagai and Oba's correction (Phys. Rev. B 89, 195205), and count from that method's own band edges. The ions beyond the cell are added, as a second vibration that a point charge displaces, to the relaxation energies, Huang–Rhys factors, light, barriers and cross-sections. Cross-sections follow Alkauskas, Yan and Van de Walle (Phys. Rev. B 90, 075202), on each method's anharmonic curves. All take HSE06's electron–phonon coupling with the bands within 26 meV of the edge, uncorrected for the cell's charge, and a point charge's Sommerfeld factor at HSE06's harmonic mean mass. That analysis is by our own code. There is no spin–orbit coupling, dispersion term, vibrational entropy or narrowing of the gap by vibrations.", "lab_check": {"result": "This kind missed most of the marks that were set before it was compared with measurements. Only its levels passed. The figures are HSE06's, mostly for Si, Ge and GaN, and no gate oxide or silicon nitride was checked.", "levels": "Passed in HSE06 and DD-r²SCAN, and missed in the other two. 55 of 57 were found, and missed by 0.13 eV on average (10% of the gap), and by up to 0.67. DD-r²SCAN's missed by 0.13, HISS's by 0.18 and r²SCAN's by 0.28. Differences within a host missed by 0.14 eV, which is 90% of their mean size, though those over 0.2 eV had the right sign in 93% of pairs. The only three in oxides (Ga₂O₃ and ZnO) were all about 0.4 eV too shallow (34 to 71% of their depth). HSE06's gaps of GaN and AlN are 8% too narrow, and the other hybrids' 5 to 16% too wide. Oxides' gaps may be further off.", "relaxation_energies": "Missed. 20 were too large by 0.17 eV on average (53% of the measured mean), as an offset and not a factor, and the other hybrids' were larger still. In GaN about 0.07 eV of that comes from how the measured ones are defined. Changes within a host were good to 28%, and those over 0.1 eV had the right sign in 96% of pairs. Ten phonon energies were 37% too low, largely as they leave out the ions beyond the cell.", "light": "Missed. All 16 energies were too low, by 0.45 eV on average (17%; DD-r²SCAN's missed by 12% and HISS's by 11%) and by up to 1.3 in ZnO, though changes over 0.2 eV within a host all had the right sign. Ten widths in GaN were within 11% on average, but their order was unreliable.", "cross_sections": "Missed badly. 30 of 44 got a value. The 16 that release under three times their relaxation energy were off by a median factor of 10, and by up to 10⁵. The other 14 were off by a median factor of about 6,000, and by up to 10¹⁰ or more, nearly all too low, as were all 7 at attractive centres.", "barriers": "Missed. The cross-sections' own had a value for only 11, which missed by 0.02 eV on average, or as much as their size. Of the 16 classical barriers on the curves, 8 were under 0.1 eV, and the rest were 0.12 to 2.3 eV. So a high barrier or a small cross-section here doesn't show that the real capture is slow."}, "known_error": "A random sample, of 69 levels of 25 defects, was repeated in HSE06 in a cell about twice as large, at one k-point. In gaps over 2 eV the levels moved by 0.3% of the gap on average, the relaxation energies by 1.5% of their mean and the barriers by 5% of theirs. In narrower gaps those were 1.3%, 7% and 27%, the last mostly in a few cases. Cross-sections typically moved under twofold, but at worst by over 10⁵ (in Ge). By the later, fuller set of those repeats, about one in nine distances between the minima, and one in seven Huang–Rhys factors, moved by 10% or more. Searching 26 crossings in all coordinates changed their barriers by about 20% of their mean, and lowered 5 by over 0.1 eV. In a small cell, VASP's HSE06 repeated 172 sums of the two relaxation energies to 0.3% of their mean in the wider gaps, and to 0.5% in the narrower. In one more it ended in another electronic state, and was 55% higher. A barrier that rests on an extended curve is rough. Searching 61 defects again, with three times the random moves, found a lower state at 7 of their 183 stable charges (4%).", "definitions": "Q is the mass-weighted distance along the straight line from the higher charge's minimum (x = 0) to the lower's (x = 1). A charge's relaxation energy is its energy at the other's structure above its own minimum. Its phonon energy is from the cell's curvature along Q about that minimum, and its Huang–Rhys factor counts the phonons in its relaxation. A barrier on the curves is the least classical energy at which the two states meet, with the carrier at its band's edge. Tunnelling or a crossing off the line can make a real activation energy far lower, and a repulsive centre's field adds to it. Marcus's is (released − λ)²/4λ, for the mean relaxation energy λ, where the two are within twofold. A capture is inverted if it releases more than the final charge's relaxation energy. Light's energies are vertical ones, between the level and that band's edge. They're given where they lie in the gap and both charges keep the carrier on the defect, and don't show that it glows. A width is at half height, for a Gaussian. It takes one vibration along the line for all those in the cell, and so is narrower than they would give wherever soft and stiff ones both take part. A cross-section is for direct capture by many phonons alone, into one final structure, and is the coefficient over √(3kT/m), with the density-of-states mass. It leaves out capture through excited or hydrogen-like states, other vibrations, Auger capture and light, so a real one can be far larger. The carrier is taken to be in its band, though many oxides trap holes by themselves. A host's atom between the sites, with an empty site beside it, has sometimes just swung aside by about 1 Å, with its bonds whole. A small v is a vacancy.", "notes_with_values_in_HSE06_unless_they_name_another_method": ["Some of these results are doubtful; see the notes after them."], "band_gap_eV": {"HSE06": 3.14, "DD-r²SCAN": 3.5, "HISS": 3.68, "r²SCAN": 2.61}, "level_above_valence_band_eV": {"HSE06": 1.82, "DD-r²SCAN": 2.01, "HISS": 2.22, "r²SCAN": 1.44}, "distance_between_the_minima_u½Å": {"HSE06": 0.69, "DD-r²SCAN": 0.77, "HISS": 0.86, "r²SCAN": 0.64}, "longest_move_of_an_atom_Å": {"HSE06": 0.07, "DD-r²SCAN": 0.09, "HISS": 0.1, "r²SCAN": 0.05}, "part_of_each_relaxation_energy_from_ions_beyond_the_cell_eV": 0.09, "states": [{"charge": 0, "net_spin_μB": 3, "structure_in_HSE06": "One P lies on a 4-fold site of Si, with 4 C at 1.75 to 1.84 Å. A 4-fold site of Si is empty, 3.06 Å from the P.", "relaxation_energy_eV": {"HSE06": 0.28, "DD-r²SCAN": 0.34, "HISS": 0.42, "r²SCAN": 0.26}, "phonon_energy_meV": {"HSE06": 58, "DD-r²SCAN": 59, "HISS": 61, "r²SCAN": 59}, "Huang_Rhys_factor": {"HSE06": 4.1, "DD-r²SCAN": 5.0, "HISS": 6.1, "r²SCAN": 3.7}}, {"charge": -1, "net_spin_μB": 2, "structure_in_HSE06": "One P lies on a 4-fold site of Si, with 4 C at 1.70 to 1.85 Å. A 4-fold site of Si is empty, 3.05 Å from the P.", "relaxation_energy_eV": {"HSE06": 0.27, "DD-r²SCAN": 0.29, "HISS": 0.34, "r²SCAN": 0.26}, "phonon_energy_meV": {"HSE06": 57, "DD-r²SCAN": 57, "HISS": 60, "r²SCAN": 61}, "Huang_Rhys_factor": {"HSE06": 3.9, "DD-r²SCAN": 4.2, "HISS": 5.0, "r²SCAN": 3.6}}], "electron_capture": {"reaction": "P_Si–v_Si(0) + e⁻ → P_Si–v_Si(-1)", "centre": "neutral", "energy_released_eV": {"HSE06": 1.32, "DD-r²SCAN": 1.49, "HISS": 1.46, "r²SCAN": 1.17}, "barrier_rests_on_an_extended_curve_in": "HSE06, DD-r²SCAN and HISS", "barrier_on_the_curves_eV": {"HISS": "1.6 to 2.5, by where the extension begins"}, "Marcus's_barrier_eV": {"HSE06": 0.98, "DD-r²SCAN": 1.11, "HISS": 0.78, "r²SCAN": 0.78}, "emitted_light_eV": {"HSE06": 1.05, "DD-r²SCAN": 1.21, "HISS": 1.12, "r²SCAN": 0.91}, "its_width_at_0_K_eV": {"HSE06": 0.33, "DD-r²SCAN": 0.32, "HISS": 0.31, "r²SCAN": 0.34}, "absorbed_light_that_frees_the_carrier_eV": {"HSE06": 1.61, "DD-r²SCAN": 1.83, "HISS": 1.88, "r²SCAN": 1.43}, "doubts_on_the_cross_section": "In HSE06 the capture releases over three times its relaxation energy, where one vibration gives far too little, and other routes usually take over.", "direct_multiphonon_cross_section_at_300_K_cm²": {"HSE06": 4.8e-21, "DD-r²SCAN": 6.8e-23, "r²SCAN": 7.2e-20}, "its_range_among_the_hybrids_in_decades": 1.8, "in_HSE06": {"coupling_eV_per_u½Å": 0.025, "coupling_taken_at": "P_Si–v_Si(-1)", "Sommerfeld_factor_at_300_K": 1.0, "coefficient_at_300_K_cm³_per_s": 9.4e-14, "cross_section_cm²": {"150 K": 4.3e-21, "450 K": 8.3e-21}, "its_activation_energy_near_300_K_eV": 0.02}}, "hole_capture": {"reaction": "P_Si–v_Si(-1) + h⁺ → P_Si–v_Si(0)", "centre": "attractive", "energy_released_eV": {"HSE06": 1.82, "DD-r²SCAN": 2.01, "HISS": 2.22, "r²SCAN": 1.44}, "barrier_rests_on_an_extended_curve_in": "HISS", "Marcus's_barrier_eV": {"HSE06": 2.14, "DD-r²SCAN": 2.29, "HISS": 2.23, "r²SCAN": 1.33}, "emitted_light_eV": {"HSE06": 1.53, "DD-r²SCAN": 1.67, "HISS": 1.8, "r²SCAN": 1.18}, "its_width_at_0_K_eV": {"HSE06": 0.35, "DD-r²SCAN": 0.38, "HISS": 0.41, "r²SCAN": 0.34}, "absorbed_light_that_frees_the_carrier_eV": {"HSE06": 2.09, "DD-r²SCAN": 2.29, "HISS": 2.56, "r²SCAN": 1.7}, "doubts_on_the_cross_section": "In HSE06 the capture releases over three times its relaxation energy, where one vibration gives far too little, and other routes usually take over. An attractive centre often captures much faster through its hydrogen-like states.", "direct_multiphonon_cross_section_at_300_K_cm²": {"HSE06": 8.6e-23, "DD-r²SCAN": 2.1e-23, "HISS": 3.4e-24, "r²SCAN": 4e-20}, "its_range_among_the_hybrids_in_decades": 1.4, "in_HSE06": {"coupling_eV_per_u½Å": 0.033, "coupling_taken_at": "P_Si–v_Si(0)", "Sommerfeld_factor_at_300_K": 13.0, "coefficient_at_300_K_cm³_per_s": 7.8e-16, "cross_section_cm²": {"150 K": 7.9e-23, "450 K": 2e-22}, "its_activation_energy_near_300_K_eV": 0.03}}, "agreement_between_methods": {"the_level_lies": {"in the gap's upper half": "HSE06, DD-r²SCAN, HISS and r²SCAN"}, "the_lower_barrier_on_the_curves_is": {"the electron's": "HSE06 and r²SCAN", "the hole's": "DD-r²SCAN"}, "the_electron's_capture_is": {"inverted": "HSE06, DD-r²SCAN, HISS and r²SCAN"}, "the_hole's_capture_is": {"inverted": "HSE06, DD-r²SCAN, HISS and r²SCAN"}, "range_of_λ_among_the_hybrids_as_percent_of_its_mean": 31}, "atoms_in_HSE06": {"orbital_that_takes_the_carrier": "By Löwdin's projections at x = 0.5 and one k-point, which can make like atoms differ, it has 30% on C1 (mostly p), 21% on C7 (mostly p), 9% on C6 (mostly p) and 9% on C5 (mostly p), and 4% on the half of the atoms that is furthest from the defect.", "bonds_and_near_distances_that_change_most_Å_from_0_to_-1": ["C5–C7 3.376 → 3.301", "C6–C7 3.379 → 3.305", "C1–P1 1.751 → 1.701", "C1–Si2 1.858 → 1.825", "C1–Si1 1.858 → 1.825", "C6–C1 3.310 → 3.341", "Si4–C7 1.838 → 1.808", "Si5–C7 1.838 → 1.808", "Si6–C4 1.914 → 1.894"], "shortest_distances_between_a_vacancy's_neighbours_Å": ["C–C 3.31 → 3.33 (3.08 in the perfect crystal)", "C–C 3.31 → 3.34 (3.08 in the perfect crystal)", "C–C 3.38 → 3.30 (3.09 in the perfect crystal)", "C–C 3.38 → 3.31 (3.09 in the perfect crystal)", "C–C 3.37 → 3.35 (3.08 in the perfect crystal)", "C–C 3.39 → 3.39 (3.09 in the perfect crystal)"], "columns": "atom | place at x = 0, in Å from the defect's middle | move to x = 1, in Å | moments at x = 0 and 1, in μB | Bader charges likewise", "nearest_atoms": ["P1 | -0.77 0.44 -1.25 | -0.02 0.01 0.03 | 0.04 0.00 | 2.61 2.63", "C1 | -0.86 0.49 0.50 | -0.03 0.01 -0.02 | 0.31 0.02 | -2.34 -2.59", "C2 | 0.71 1.30 -1.88 | -0.01 0.00 0.01 | 0.00 0.00 | -2.62 -2.62", "C3 | -0.77 -1.27 -1.88 | -0.01 0.01 0.00 | 0.00 0.00 | -2.62 -2.62", "C4 | -2.26 1.30 -1.90 | -0.01 0.01 -0.02 | 0.02 0.00 | -2.60 -2.63", "C7 | 0.77 -0.45 3.33 | 0.02 -0.01 -0.07 | 0.55 0.29 | -2.30 -2.54", "Si1 | -0.75 2.20 1.23 | -0.01 -0.03 -0.02 | 0.03 0.01 | 2.86 2.87", "Si2 | -2.29 -0.45 1.23 | 0.01 0.02 -0.02 | 0.03 0.01 | 2.86 2.86", "Si3 | -0.77 0.45 3.76 | 0.04 -0.02 -0.03 | 0.05 0.04 | 2.88 2.87", "Si4 | 2.32 0.45 3.75 | -0.02 -0.03 -0.01 | 0.06 0.03 | 2.88 2.87", "Si5 | 0.77 -2.23 3.76 | 0.01 0.03 -0.01 | 0.06 0.03 | 2.88 2.87", "Si6 | -2.30 1.33 -3.81 | -0.01 0.01 0.00 | 0.00 0.00 | 2.85 2.85"]}, "curves_in_HSE06": {"columns": "x | Q in u½Å | the cell's energy in eV above its own minimum, of P_Si–v_Si(0) | of P_Si–v_Si(-1). Brackets mark a point that the curve leaves out, as one charge's electrons are changing their state there or before it, and a dash one that wasn't obtained.", "points": ["-3.80 | -2.64 | 2.591 | –", "-2.76 | -1.92 | 1.392 | (2.309)", "-1.78 | -1.24 | 0.593 | 1.325", "-0.85 | -0.59 | 0.137 | 0.598", "0.00 | 0.00 | 0.000 | 0.182", "0.25 | 0.17 | 0.012 | 0.104", "0.50 | 0.35 | 0.049 | 0.047", "0.75 | 0.52 | 0.110 | 0.012", "1.00 | 0.69 | 0.196 | 0.000", "1.86 | 1.30 | 0.692 | 0.148", "2.73 | 1.90 | 1.503 | 0.612", "3.58 | 2.49 | 2.628 | 1.411", "4.47 | 3.10 | (4.112) | 2.611"]}, "host_crystal": {"primitive_cell_Å": ["3.0779 0.0000 0.0000", "-1.5390 2.6655 0.0000", "0.0000 0.0000 10.0772"], "supercell_matrix": [[0, 4, 0], [2, -1, -1], [-5, -2, 0]], "nearest_image_Å": 12.3, "means_over_directions_in_r²SCAN": {"optical_permittivity": 6.64, "static_permittivity": 10.0, "mean_longitudinal_optical_phonon_meV": 121}, "masses_of_one_band_and_valley_in_HSE06": {"electron": {"density_of_states": 0.35, "harmonic_mean": 0.34}, "hole": {"density_of_states": 1.6, "harmonic_mean": 0.68}}}, "notes_on_the_results": {"notes_with_values_in_HSE06_unless_they_name_another_method": ["In the search for starts P_Si–v_Si(0) had another spin within 0.1 eV, so its spin is undecided.", "This P_Si–v_Si(-1) lies 0.07 eV above the lowest that was found at that charge, and so is metastable. The level between the two charges' lowest states is at 1.75 eV from the valence band's edge.", "In HISS the carrier moves to other atoms on the way to the conduction band, and the curves follow it. Its first orbital might give a lower barrier."]}, "run_times": ["HSE06 relaxation and search for lower electronic states in our DFT code, 4 runs (159 atoms): 25 to 31 s each on one H100.", "HSE06 in our DFT code: both charges' relaxations, the points of both curves, and the searches for lower electronic states (159 atoms): 262 s on one H100.", "HSE06 relaxation of the perfect supercell, and band edges in the primitive cell, in our DFT code (160 atoms): 12 s on one H200.", "HSE06 electron–phonon couplings with the band edges in our DFT code (159 atoms): 136 s on one H100.", "DD-r²SCAN in our DFT code: both charges' relaxations, the points of both curves, and the searches for lower electronic states (159 atoms): 262 s on one H100.", "DD-r²SCAN relaxation of the perfect supercell, and band edges in the primitive cell, in our DFT code (160 atoms): 15 s on one H100.", "HISS in our DFT code: both charges' relaxations, the points of both curves, and the searches for lower electronic states (159 atoms): 245 s on one H100.", "HISS relaxation of the perfect supercell, and band edges in the primitive cell, in our DFT code (160 atoms): 33 s on one H200.", "r²SCAN in our DFT code: both charges' relaxations, the points of both curves, and the searches for lower electronic states (159 atoms): 967 s on 32 vCPUs (AMD EPYC 9755).", "r²SCAN relaxation of the perfect supercell, and band edges in the primitive cell, in our DFT code (160 atoms): 17 s on 32 vCPUs (AMD EPYC)."]}